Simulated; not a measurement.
{"formula": "Pb2ZrTiO6", "space_group": "R3m", "property": "core-level shift in X-ray photoemission", "of": {"line": "Ti 2p", "reference": "titanium, in space group 194"}, "method": {"name": "r²SCAN without spin–orbit coupling, with a core electron taken out of one atom in a supercell of 80 atoms, and the valence electrons relaxed (ΔSCF). Our own script subtracts the reference crystal's result", "program": "VASP 6.6.1, with our DFT code and pydefect 0.10.1 for a charged supercell's images", "known_error": "In our tests on 16 lines of oxides with a gap, 11 shifts were 0.4 to 1.5 eV above the measured ones, by 1.1 on average, and the others, which were Ti's and those of the narrow-gap Bi₂O₂Se, were up to 0.8 below them."}, "notes": ["The hole leaves the supercell charged. The screening part includes a correction of +0.33 eV for its periodic images, with the electrons' permittivity of 5.8 to 6.3 that our DFT code gives in r²SCAN.", "Counted from the valence band's top, as the known error's measurements of such crystals are too, a shift tells as much of that top as of the atom's charge. Counted from the Fermi level, as most spectra are, the line would lie higher by up to that top's real distance from the conduction band. The top is r²SCAN's, whose error differs between kinds of state, so a small shift between two crystals with unlike tops may be the functional's.", "A positive shift is a higher binding energy than the reference's. The initial-state part is from the level's depth in the ground state, and the screening part is positive where the hole is screened less well than in the reference. Satellites, vibrations and surfaces are left out.", "The level's depth is from the crystal's own cell, and the screening part from two runs of the supercell with the same settings, with the hole and without. There the hole's atom is a species of its own, and the others may have softer PAW files.", "The reference was calculated at its measured structure.", "The remaining notes are on the crystal's structure and ground state.", "In a wide-gap oxide of Ti, V, Nb, Ta, Mo or W, the gap in r²SCAN is typically 0 to 15% below the measured edge of absorption, by our tests."], "caution": "The crystal's structure or ground state is in some doubt; see the notes after the results.", "structure": {"cell": {"a": 5.735, "c": 14.245}, "sites": [["Pb", "3a", 0, 0, 0], ["Pb", "3a", 0, 0, 0.4975], ["Zr", "3a", 0, 0, 0.7296], ["Ti", "3a", 0, 0, 0.2297], ["O", "9b", 0.1667, 0.8333, 0.2936], ["O", "9b", 0.1768, 0.8232, 0.7987]], "relaxed_in": "r²SCAN", "starting_structure": "a calculated one from the Materials Project"}, "values": {"binding_energy_from_the_valence_band_top_eV": 455.55, "binding_energy_shift_eV": 1.75, "initial_state_part_eV": 0.08, "screening_part_eV": 1.67, "counted_from": "the valence band's top", "reference_counted_from": "the Fermi level"}, "ground_state": {"method": "r²SCAN", "program": "our DFT code", "energy_above_hull_meV_per_atom": 31, "magnetic_order": "none"}, "notes_on_the_results": {"notes": ["The remaining notes are on the crystal's structure and ground state.", "Another structure of this formula, one from the Materials Project in space group P4mm, lies 10 meV per atom below the crystal."]}, "run_times": {"this_property": ["Our DFT code, r²SCAN DFPT permittivity and Born charges with their ground state (10 atoms, 4×4×4 k-mesh, further k-points of its own for the field's response): 21 s on 4 vCPUs (AMD EPYC).", "pydefect, image-charge correction: 2 s on 4 vCPUs (AMD EPYC).", "Its runs, timed or not, include those on its reference."]}}